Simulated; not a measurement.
{"formula": "Ni3Sn4", "space_group": "C2/m", "property": "relaxed structure and ground state", "method": {"name": "B3LYP", "program": "dft", "in_general": "The crystal is relaxed with density functional theory in a plane-wave PAW code, using B3LYP, a hybrid functional that was fitted to molecules, with a fifth of exact exchange, with spin. DFT starts from a learned potential's guess (PET-MAD or PET-OMat) where that lies near the starting structure, and from the starting structure too where the guess goes far. A few collinear magnetic orders are tried wherever a moment survives, and the relaxation keeps the starting symmetry unless such an order lowers it. All this is at 0 K, for perfectly ordered crystals, without zero-point energy, spin–orbit coupling, a Hubbard U or long-range dispersion forces. Here r²SCAN relaxes each crystal first and searches its magnetic orders. B3LYP then relaxes it again on a coarser k-mesh, and its energy is corrected to the usual mesh by the change that r²SCAN shows between the two. In HSE06, where we tested it, that leaves an error of about 2 meV per atom in an insulator, and up to 20 in a metal. Where both functionals give a crystal no moments and a gap of over 0.15 eV, and r²SCAN shows that the coarser mesh displaces its structure, that is corrected in the same way.", "caveats": ["Elemental Ni's magnetic order and energy are in doubt, since its d orbitals have several states. In our tests in HSE06, a ferromagnet of lower symmetry lay 0.05 eV per atom below the cubic one that was compared."]}, "notes": ["B3LYP began from r²SCAN's result, and ran on a coarser k-mesh. Its energy is corrected to the usual mesh by the change that r²SCAN shows between the two, which in a metal leaves it uncertain by 5 to 20 meV per atom.", "Elemental Ni's magnetic order and energy are in doubt, since its d orbitals have several states. In our tests in HSE06, a ferromagnet of lower symmetry lay 0.05 eV per atom below the cubic one that was compared."], "values": {"volume_Å3_per_atom": 18.64, "density_g_per_cm3": 8.29, "formation_energy_eV_per_atom": -0.103, "band_gap_eV": 0.0, "magnetic_order": "none"}, "structure": {"cell": {"a": 12.505, "b": 4.041, "c": 5.321, "beta": 103.99}, "sites": [["Ni", "2a", 0, 0, 0], ["Ni", "4i", 0.2152, 0, 0.335], ["Sn", "4i", 0.1719, 0, 0.8162], ["Sn", "4i", 0.4268, 0, 0.6853]], "relaxed_in": "B3LYP", "starting_structure": "a measured one from the Crystallography Open Database", "before_relaxation": {"space_group": "C2/m", "cell": {"a": 12.214, "b": 4.06, "c": 5.219, "beta": 105}, "sites": [["Ni", "2a", 0, 0, 0], ["Ni", "4i", 0.2147, 0, 0.3369], ["Sn", "4i", 0.1718, 0, 0.8123], ["Sn", "4i", 0.4286, 0, 0.6864]]}}, "measured": ["Measured at an unlisted temperature: a = 12.214 Å, b = 4.060 Å, c = 5.219 Å and β = 105.00° (Jeitschko and Jaberg, Acta Crystallographica B 38, 598, 1982; COD 2106093). The relaxed volume is 4.4% larger. In the measured cell, the relaxed fractional coordinates put every atom within 0.03 Å of its measured place."], "notes_on_the_results": {"notes": ["Relaxed Ni₃Sn₄: space group C2/m, 7 atoms in the primitive cell, 18.64 Å³ per atom, 8.29 g/cm³", "Neighbours: Ni1 has 6 Sn (2 at 2.57 and 4 at 2.64 Å) and 2 Ni at 2.85 Å. Ni2 has 7 Sn at 2.67 to 2.84 Å and 3 Ni (2 at 2.68 and 1 at 2.85 Å). Sn1 has 5 Ni at 2.57 to 2.74 Å and 5 Sn (2 at 3.14, 2 at 3.34 and 1 at 3.42 Å). Sn2 has 5 Ni (2 at 2.64, 2 at 2.67 and 1 at 2.84 Å) and 5 Sn at 3.00 to 3.42 Å.", "Formation energy: −0.103 eV per atom, from ferromagnetic fcc Ni (space group Fm-3m) and grey Sn (space group Fd-3m).", "Magnetism: no moments. No lower state with moments came from a search in r²SCAN, or from a start with high spins in B3LYP.", "r²SCAN had relaxed the crystal to 17.74 Å³ per atom.", "Band gap (B3LYP): none, so it is a metal."]}, "run_times": {"this_calculation": ["r²SCAN single point, 5 runs (7 atoms): from 4 s (100 k-points) to 36 s (280 k-points, spin-polarised, light settings) on 4 vCPUs (Intel Xeon), summing to 2.0 min.", "r²SCAN single point, 2 runs (7 atoms, 768 k-points): 6 to 10 s each on 16 vCPUs (AMD EPYC).", "r²SCAN relaxation (7 atoms, 315 k-points, 5 steps): 7 s on 16 vCPUs (AMD EPYC).", "B3LYP single point, 3 runs (7 atoms, 100 k-points): from 82 s to 3.5 min (both of those: spin-polarised) on 16 vCPUs, summing to 7.5 min.", "B3LYP relaxation (7 atoms, 100 k-points, 10 steps): 8.5 min on 16 vCPUs (AMD EPYC).", "Together these used 4.5 vCPU-hours."]}}